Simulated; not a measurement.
{"formula": "Co2(AsO4)(OH)", "space_group": "Pnnm", "property": "effective masses", "method": {"name": "r²SCAN+U without spin–orbit coupling or phonons, as the bare bands' conductivity masses, averaged over each edge's carriers at 300 K", "program": "The DFT code and BoltzTraP2 26.3.1", "known_error": "We have no test on magnets, whose masses depend strongly on the functional and the U."}, "notes": ["A carrier's mass is the harmonic mean over directions.", "The distance to the next band is the least at one k-point, among the states within 0.1 eV of the edge.", "The moments are held in their order, which a real crystal may have lost at 300 K. Another order, even of nearly the same energy, can halve or double a heavy mass.", "Values are capped at 50 mₑ. A heavier mass is only rough, and the interpolation's noise can make it far too light.", "These masses can depend strongly on the U, and with the same U two codes differed by a quarter in one of our tests. Real carriers in such a crystal may hop as small polarons, which are left out.", "The remaining notes are on the crystal's structure and ground state.", "In our tests on oxides, the gap in r²SCAN with a U missed measured ones by 0.5 eV on average, and was about as often too wide as too narrow.", "r²SCAN+U can choose the wrong magnetic order, or give one to a crystal that really has none."], "values": {"electron_mass_mₑ": 0.45, "electron_masses_by_direction_mₑ": {"along b": 0.44, "along a": 0.46, "along c": 0.47}, "electron_density_of_states_mass_mₑ": 0.45, "effective_density_of_conduction_states_at_300_K_per_cm3": 7.5e+18, "conduction_bottom_at": "Γ", "distance_to_the_next_conduction_band_of_its_spin_eV": 0.54, "hole_mass_mₑ": 2.9, "hole_masses_by_direction_mₑ": {"along c": 1.4, "along b": 3.1, "along a": "over 50"}, "hole_density_of_states_mass_mₑ": 4.2, "effective_density_of_valence_states_at_300_K_per_cm3": 2.1e+20, "valence_top_at": "Γ", "distance_to_the_next_valence_band_of_its_spin_eV": 0.21}, "structure": {"cell": {"a": 8.323, "b": 8.546, "c": 6.097}, "sites": [["Co", "4e", 0, 0, 0.2461], ["Co", "4g", 0.1375, 0.3729, 0], ["H", "4g", 0.2162, 0.0883, 0], ["As", "4g", 0.2486, 0.7464, 0], ["O", "4g", 0.1025, 0.6091, 0], ["O", "4g", 0.1079, 0.1286, 0], ["O", "4g", 0.4238, 0.6454, 0], ["O", "8h", 0.2294, 0.8634, 0.2228]], "relaxed_in": "r²SCAN+U (U = 2.3 eV on Co)", "starting_structure": "a measured one from the Crystallography Open Database"}, "ground_state": {"method": "r²SCAN+U", "program": "dft", "energy_above_hull_meV_per_atom": 0, "magnetic_order": "antiferromagnetic"}, "notes_on_the_results": {"notes": ["Holes, whose edge lies at Γ: 1.38 mₑ along c, 3.11 along b and 210 along a, with a harmonic mean of 2.85. Their density-of-states mass, with all bands and valleys, is 4.15 mₑ. At the edge's own wavevector, the next band of its spin lies 0.41 eV lower. Among the states within 0.1 eV of the edge, that vertical distance falls to about 0.21 eV."]}, "run_times": {"this_property": ["r²SCAN+U single point with band energies, 6 runs (36 atoms, 108 k-points, spin-polarised): from 2.6 min (bands at 46 k-points) to 6.1 min (bands at 219 k-points) on 16 vCPUs, summing to 22 min.", "BoltzTraP2, band interpolation and Boltzmann transport (36 atoms, 12 bands, 534 irreducible k-points): 16 s on 4 vCPUs (Intel Xeon).", "Together these used 5.9 vCPU-hours."]}}